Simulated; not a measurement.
{"formula": "Sr2LaYSe4", "space_group": "P2/m", "property": "plasma frequency and Fermi velocity", "method": {"name": "r²SCAN+rVV10", "program": "The DFT code and BoltzTraP2 26.3.1", "known_error": "In our tests on 28 metals, its plasma frequencies missed the measured ones by 13% in the median and were mostly too high, most of all in the magnets Fe and FeSn, at 1.7 and 2.6 times the measured."}, "notes": ["BoltzTraP2 interpolated the bands from 1921 irreducible k-points. The sums over the Fermi surface are at 300 K, without spin–orbit coupling. The plasma frequency is Drude's, unscreened. All electrons are taken to have one mean free path λ, which isn't calculated. Correlations that make electrons heavier are left out."], "values": {"plasma_frequency_eV": 3.81, "rms_fermi_velocity_1e5_m_per_s": 6.14, "resistivity_times_mean_free_path_1e-16_ohm_m2": 21.9, "lowest_plasma_frequency_eV": 3.31, "highest_plasma_frequency_eV": 4.15, "resistivity_times_mean_free_path_along_best_axis_1e-16_ohm_m2": 19.1, "resistivity_times_mean_free_path_along_worst_axis_1e-16_ohm_m2": 27.5}, "structure": {"cell": {"a": 7.377, "b": 4.249, "c": 7.488, "beta": 109.04}, "sites": [["Sr", "1a", 0, 0, 0], ["Sr", "1e", 0.5, 0.5, 0], ["La", "1f", 0, 0.5, 0.5], ["Y", "1g", 0.5, 0, 0.5], ["Se", "2m", 0.2567, 0, 0.7421], ["Se", "2n", 0.2636, 0.5, 0.2642]], "relaxed_in": "r²SCAN+rVV10", "starting_structure": "a calculated one from the Alexandria database"}, "ground_state": {"method": "r²SCAN+rVV10", "program": "dft", "energy_above_hull_meV_per_atom": 47, "magnetic_order": "none"}, "notes_on_the_results": {"notes": ["The plasma frequency is 4.15 eV along a, 3.93 along b and 3.31 normal to the ab plane, with a root mean square of 3.81. On their own k-mesh, these sums have 0.41 states per eV and atom at the Fermi level.", "The resistivity times λ is 19.1 × 10⁻¹⁶ Ω m² along a, 20.8 along b and 27.5 normal to the ab plane, with a harmonic mean of 21.9."]}, "run_times": {"this_property": ["r²SCAN+rVV10 single point with band energies, 7 runs (8 atoms, 224 k-points): from 13 s (bands at 275 k-points) to 43 s (bands at 1,921 k-points) on 16 vCPUs (AMD EPYC), summing to 2.4 min.", "BoltzTraP2, band interpolation and Boltzmann transport, 4 runs (8 atoms, 4 bands): from 3 s (100 irreducible k-points) to 15 s (1,921 irreducible k-points) on 4 vCPUs (Intel Xeon), summing to 25 s.", "Together these used 40 vCPU-minutes."]}}